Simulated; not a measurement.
{"formula": "La2Ni3RhSb4", "space_group": "P-4m2", "property": "plasma frequency and Fermi velocity", "method": {"name": "r²SCAN", "program": "The DFT code and BoltzTraP2 26.3.1", "known_error": "In our tests on 28 metals, its plasma frequencies missed the measured ones by 13% in the median and were mostly too high, most of all in the magnets Fe and FeSn, at 1.7 and 2.6 times the measured."}, "notes": ["BoltzTraP2 interpolated the bands from 4389 irreducible k-points. The sums over the Fermi surface are at 300 K, without spin–orbit coupling. The plasma frequency is Drude's, unscreened. All electrons are taken to have one mean free path λ, which isn't calculated. Correlations that make electrons heavier are left out."], "values": {"plasma_frequency_eV": 3.48, "rms_fermi_velocity_1e5_m_per_s": 4.5, "resistivity_times_mean_free_path_1e-16_ohm_m2": 19.6, "lowest_plasma_frequency_eV": 2.72, "highest_plasma_frequency_eV": 3.81, "resistivity_times_mean_free_path_along_best_axis_1e-16_ohm_m2": 16.0, "resistivity_times_mean_free_path_along_worst_axis_1e-16_ohm_m2": 35.4}, "structure": {"cell": {"a": 4.537, "c": 10.034}, "sites": [["La", "2g", 0, 0.5, 0.2426], ["Ni", "1a", 0, 0, 0], ["Ni", "2g", 0, 0.5, 0.6175], ["Rh", "1b", 0.5, 0.5, 0], ["Sb", "1c", 0.5, 0.5, 0.5], ["Sb", "1d", 0, 0, 0.5], ["Sb", "2g", 0, 0.5, 0.869]], "relaxed_in": "r²SCAN", "starting_structure": "a calculated one from the Alexandria database"}, "ground_state": {"method": "r²SCAN", "program": "dft", "energy_above_hull_meV_per_atom": 14, "magnetic_order": "none"}, "notes_on_the_results": {"notes": ["The plasma frequency is 3.81 eV in the ab plane and 2.72 along c, with a root mean square of 3.48. On their own k-mesh, these sums have 0.47 states per eV and atom at the Fermi level.", "The resistivity times λ is 16.0 × 10⁻¹⁶ Ω m² in the ab plane and 35.4 along c, with a harmonic mean of 19.6."]}, "run_times": {"this_property": ["r²SCAN single point with band energies (10 atoms, 216 k-points, bands at 50 k-points): 37 s on 4 vCPUs (AMD EPYC).", "r²SCAN single point with band energies, 14 runs (10 atoms, 216 k-points): from 18 s (bands at 105 k-points) to 63 s (bands at 1,098 k-points) on 16 vCPUs (AMD EPYC), summing to 10 min.", "BoltzTraP2, band interpolation and Boltzmann transport, 5 runs (10 atoms): from 3 s (6 bands, 50 irreducible k-points) to 20 s (6 bands, 1,617 irreducible k-points) on 4 vCPUs (AMD EPYC), summing to 37 s.", "BoltzTraP2, band interpolation and Boltzmann transport (10 atoms, 6 bands, 4,389 irreducible k-points): 82 s on 32 vCPUs (AMD EPYC).", "Together these used 3.5 vCPU-hours."]}}